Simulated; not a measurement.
{"formula": "ScGeO", "space_group": "P4/nmm", "property": "band gap", "method": {"name": "HSE06, without phonons or spin–orbit coupling", "program": "dft", "known_error": "In our tests HSE06 closed several narrow gaps, of up to 0.3 eV, and an optical one of 0.75 eV. A zero can also be false where the real crystal has a lower symmetry."}, "notes": ["The calculation keeps the crystal's symmetry, so it could miss a gap that needs orbitals or charges to order, or atoms to pair."], "values": {"band_gap_eV": 0.0}, "structure": {"origin_choice": 2, "cell": {"a": 3.71, "c": 6.811}, "sites": [["Sc", "2c", 0.25, 0.25, 0.3596], ["Ge", "2a", 0.75, 0.25, 0], ["O", "2b", 0.75, 0.25, 0.5]], "relaxed_in": "r²SCAN", "starting_structure": "a calculated one from the Alexandria database"}, "ground_state": {"method": "r²SCAN", "program": "dft", "energy_above_hull_meV_per_atom": 88, "band_gap_eV": 0.0, "magnetic_order": "none"}, "run_times": {"this_property": ["HSE06 single point with band energies (6 atoms, 144 k-points, bands at 8 k-points): 39 s on 16 vCPUs (AMD EPYC)."]}}